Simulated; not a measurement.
{"formula": "CuGeO3", "space_group": "Pmma", "property": "relaxed structure and ground state", "method": {"name": "PBE", "program": "dft", "in_general": "The crystal is relaxed with density functional theory in a plane-wave PAW code, using PBE, a GGA functional, with spin. DFT starts from a learned potential's guess (PET-MAD or PET-OMat) where that lies near the starting structure, and from the starting structure too where the guess goes far. A few collinear magnetic orders are tried wherever a moment survives, and the relaxation keeps the starting symmetry unless such an order lowers it. All this is at 0 K, for perfectly ordered crystals, without zero-point energy, spin–orbit coupling, a Hubbard U or long-range dispersion forces."}, "values": {"volume_Å3_per_atom": 14.05, "density_g_per_cm3": 4.35, "formation_energy_eV_per_atom": -1.163, "band_gap_eV": 0.93, "least_direct_gap_eV": 1.07, "magnetic_order": "antiferromagnetic", "net_spin_moment_μB_per_formula_unit": 0.0, "largest_atomic_spin_moment_μB": 0.56}, "structure": {"cell": {"a": 9.247, "b": 2.986, "c": 5.09}, "sites": [["Cu", "2a", 0, 0, 0], ["Ge", "2f", 0.25, 0.5, 0.3747], ["O", "2e", 0.25, 0, 0.5714], ["O", "4j", 0.0905, 0.5, 0.1804]], "relaxed_in": "PBE", "starting_structure": "a measured one from the Crystallography Open Database", "before_relaxation": {"space_group": "Pmma", "cell": {"a": 8.47, "b": 2.941, "c": 4.81}, "sites": [["Cu", "2a", 0, 0, 0], ["Ge", "2f", 0.25, 0.5, 0.4257], ["O", "2e", 0.25, 0, 0.63], ["O", "4j", 0.0838, 0.5, 0.2187]]}}, "measured": ["Measured at an unlisted temperature: a = 8.470 Å, b = 2.941 Å and c = 4.810 Å (Monatshefte für Chemie 98, 1352, 1967; COD 1539510). The relaxed volume is 17.3% larger. In the measured cell, the relaxed fractional coordinates put every atom within 0.29 Å of its measured place. One Ge atom's 4 nearest O in the measured crystal lie at a mean of 1.75 Å, and in the relaxed one the same atoms lie at a mean of 1.79 Å. Either the calculation or the measurement may be at fault, since published coordinates are often much less sure than the cell."], "notes_on_the_results": {"notes": ["Relaxed CuGeO₃: space group Pmma, 10 atoms in the primitive cell, 14.05 Å³ per atom, 4.35 g/cm³", "Neighbours: Cu has 4 O at 1.94 Å [CuO₄ square, angles 80 to 100°]. Ge has 4 O (2 at 1.78 and 2 at 1.80 Å) [GeO₄ tetrahedron]. O1 has 2 Ge at 1.80 Å (112° apart). O2 has 1 Ge at 1.78 Å and 2 Cu at 1.94 Å. The shortest Cu–Cu distance is 2.99 Å, Ge–Ge 2.99 Å and Cu–Ge 3.35 Å.", "The strongest bonds, judged by their lengths, form layers, and the shortest contact between those is Cu–O at 3.18 Å.", "Formation energy: −1.163 eV per atom, from fcc Cu (space group Fm-3m), Ge (space group Fd-3m) and O₂ molecules.", "Magnetism: antiferromagnetic, with no net moment. Spins are opposed in all of the Cu–Cu pairs at 2.99 Å. The spins form alternating (210) layers, 2.5 Å apart. The moments within atomic spheres, whose radii are about 0.4 of each atom's shortest bond and so grow with it, are Cu ±0.56 μB.", "This is the lowest state found from 20 collinear starts. On the structure relaxed from parallel spins, rougher runs with fewer k-points give the states these energies in meV per Cu, by the share of Cu–Cu pairs that are opposed: this order (all at 2.97 Å, all at 4.48 Å and none at 5.14 Å), −66; all at 2.97 Å, all at 4.48 Å and all at 5.14 Å, −66; all at 2.97 Å, half at 4.48 Å and all at 5.14 Å, −64; all at 2.97 Å, half at 4.48 Å and none at 5.14 Å, −64; parallel, 0. With each relaxed and with the full k-points, this state lies 74 meV per Cu below parallel spins. The list leaves out further states, from −62 up.", "Band gap (PBE): 0.93 eV, indirect. The least direct gap is 1.07 eV. That is in the zone of the magnetic cell, which is twice as large as the crystal's primitive cell and folds its bands."]}, "run_times": {"this_calculation": ["PBE single point, 27 runs: from 7 s (10 atoms, 144 k-points, light settings) to 2.8 min (20 atoms, 84 k-points, spin-polarised, light settings) on 4 vCPUs, summing to 14 min.", "PBE single point, 2 runs (40 atoms, 36 k-points, spin-polarised, light settings): 6 to 9 s each on 16 vCPUs (AMD EPYC).", "PBE relaxation, 6 runs (spin-polarised): from 16 s (10 atoms, 616 k-points, 2 steps) to 3.7 min (20 atoms, 96 k-points, 16 steps) on 16 vCPUs, summing to 6.7 min.", "PBE single point with band energies, 3 runs (20 atoms, 144 k-points, spin-polarised): from 12 s (bands at 17 k-points) to 26 s (bands at 47 k-points) on 16 vCPUs, summing to 60 s.", "Together these used 3.1 vCPU-hours."]}}